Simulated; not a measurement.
{"formula": "GdSeF", "space_group": "P4/nmm", "property": "altermagnetism and spin splitting", "method": {"name": "r²SCAN", "program": "dft", "known_error": "Its classing of a given order agreed with a second analysis for all 137 antiferromagnets in our tests, so it is as sure as the calculated order and structure."}, "notes": ["These values belong to the calculated collinear order, which may well not be the real one, and another order would have others.", "In the calculated order, spins are opposed in half of the Gd–Gd pairs at 3.93 Å and in half at 4.15 Å. The real crystal's pattern can be another.", "The remaining notes are on the crystal's structure and ground state.", "The gap in r²SCAN is typically 20 to 30% too narrow, by our tests.", "r²SCAN can choose the wrong magnetic order, or give one to a crystal that really has none."], "caution": "The crystal's structure or ground state is in some doubt; see the notes after the results.", "structure": {"origin_choice": 2, "cell": {"a": 3.933, "c": 7.102}, "sites": [["Gd", "2c", 0.25, 0.25, 0.2167], ["Se", "2c", 0.25, 0.25, 0.6458], ["F", "2a", 0.75, 0.25, 0]], "relaxed_in": "r²SCAN", "starting_structure": "a calculated one, made by putting other elements into a structure from the Materials Project or the Crystallography Open Database and relaxing it with the learned potential PET-OMat"}, "values": {"is_altermagnet": false, "largest_spin_moment_within_a_sphere_μB": 6.93}, "ground_state": {"method": "r²SCAN", "program": "dft", "energy_above_hull_meV_per_atom": 0, "magnetic_order": "antiferromagnetic"}, "notes_on_the_results": {"notes": ["It isn't an altermagnet, since a translation takes one spin's atoms to the other's, which makes the two spins' bands the same at every k-point. None of the orders that were searched is one.", "The remaining notes are on the crystal's structure and ground state.", "Learned potentials relaxed some other structures of this formula and put them higher, and DFT didn't calculate them, so one may still be lower."]}}